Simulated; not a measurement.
{"formula": "Ni3Zn4", "space_group": "R-3m", "property": "relaxed structure and formation energy", "method": {"name": "r²SCAN", "program": "dft", "known_error": "On alloys and other crystals with few anions or none in our tests, it missed measured formation enthalpies by 0.05 eV per atom and volumes by 1.5% on average. Its competing phases and elements may have used any of our builds. Put on one zero, their energies agreed within 0.13 meV per atom in nine of ten, but about one magnetic run in fifty ended in another state."}, "notes": ["A learned potential took the relaxation's first steps, and DFT finished it. No distortion of lower symmetry was looked for, except any that an order of spins or orbitals brings, so the crystal may be unstable against one.", "The hull is built from a list of measured and predicted phases of these elements, in the same method. Most of those were relaxed by a learned potential and then loosely by DFT, which in a few left the potential's cell as it was.", "In our tests the cohesive energies of 22 transition metals missed by 0.4 eV per atom on average, and a compound carries its elements' errors in proportion.", "The states at the Fermi level are averaged over about 0.1 eV.", "A label such as Ni1 counts that element's sites, in the structure's order.", "The formation energy is relative to ferromagnetic fcc Ni and hcp Zn."], "structure": {"cell": {"a": 4.028, "c": 18.995}, "sites": [["Ni", "3a", 0, 0, 0], ["Ni", "6c", 0, 0, 0.2579], ["Zn", "6c", 0, 0, 0.1301], ["Zn", "6c", 0, 0, 0.3859]], "relaxed_in": "r²SCAN", "before_relaxation": {"source": "a calculated one from the Alexandria database", "space_group": "R-3m", "cell": {"a": 4.088, "c": 19.335}, "sites": [["Ni", "3a", 0, 0, 0], ["Ni", "6c", 0, 0, 0.2578], ["Zn", "6c", 0, 0, 0.1302], ["Zn", "6c", 0, 0, 0.3857]]}}, "values": {"formation_energy_eV_per_atom": -0.154, "energy_above_hull_meV_per_atom": 85, "cohesive_energy_eV_per_atom": 2.99, "band_gap_eV": 0.0, "states_at_fermi_level_per_eV_per_atom": 0.54, "unenhanced_sommerfeld_coefficient_mJ_per_K2_per_mol_of_atoms": 1.27, "density_g_per_cm3": 8.17, "volume_Å3_per_atom": 12.71, "magnetic_order": "none", "dimensions_of_bonding": 3, "is_polar": false, "nearest_neighbours_Å": {"Ni–Zn": 2.37}, "neighbours": {"Ni1": "8 Zn (2 at 2.47 and 6 at 2.53 Å) and 6 Ni at 2.73 Å", "Ni2": "8 Zn (3 at 2.37, 2 at 2.43 and 3 at 2.55 Å) and 3 Ni at 2.73 Å", "Zn1": "5 Ni (1 at 2.43, 1 at 2.47 and 3 at 2.55 Å) and 6 Zn (3 at 2.71 and 3 at 2.75 Å)", "Zn2": "7 Ni (3 at 2.37, 1 at 2.43 and 3 at 2.53 Å) and 3 Zn at 2.75 Å"}, "lowest_mixture_of_other_formulas": [{"formula": "NiZn", "space_group": "P4/mmm", "share_of_atoms": 0.734, "formation_energy_eV_per_atom": -0.254, "structure_is_from": "the Materials Project"}, {"formula": "Ni16Zn53", "space_group": "Cmce", "share_of_atoms": 0.266, "formation_energy_eV_per_atom": -0.201, "structure_is_from": "the Materials Project"}], "energy_above_that_mixture_meV_per_atom": 85}, "notes_on_the_results": {"notes": ["Another structure of this formula, one from OQMD in space group P6_3/m, lies 19 meV per atom below the crystal. That structure has a formation energy of −0.173 eV per atom and 11.9 Å³ per atom, and is listed with 14 atoms in its primitive cell. On its own mesh of k-points, that structure's gap is zero in r²SCAN.", "No lower state came from starting with parallel or opposed spins."]}, "run_times": {"relaxation_and_ground_state": ["The learned potential PET-OMat, first guess at the structure, which DFT may not use (7 atoms): 9 s on 4 vCPUs (Intel Xeon).", "r²SCAN single point, 10 runs: from 5 s (7 atoms, 108 k-points, spin-polarised) to 11 s (14 atoms, 196 k-points, spin-polarised, light settings) on 4 vCPUs (AMD EPYC), summing to 86 s.", "r²SCAN single point (14 atoms, 196 k-points, spin-polarised, light settings): 6 s on 16 vCPUs (AMD EPYC).", "r²SCAN relaxation (7 atoms, 500 k-points, 6 steps): 8 s on 4 vCPUs (AMD EPYC).", "r²SCAN single point with band energies (7 atoms, 500 k-points, bands at 264 k-points): 8 s on 4 vCPUs (AMD EPYC).", "Together these used 9.0 vCPU-minutes."]}}